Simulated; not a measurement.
{"formula": "SrCa8As6", "space_group": "R-3", "property": "point defect", "of": {"defect": "interstitial Ca"}, "method": {"name": "HSE06 supercell at one k-point, with the atoms held where r²SCAN+rVV10 left them after a search in PBEsol, and corrected for its size", "program": "VASP 6.6.1, with our DFT code for the band gap and the permittivities, and pydefect 0.10.1 for the correction"}, "notes": ["Charges from +2 to 0 were calculated, in a supercell of 60 atoms whose images lie 12.0 Å apart. There, at one mean-value k-point, away from Γ, VASP relaxed six defect structures with PBEsol, and then, with r²SCAN+rVV10, the best at each charge that the defect held. A relaxation stops, often at its first step in the second functional, once it is predicted to gain under 4 meV more in the first or 8 meV in the second, and that gain is counted. One that runs out of steps may have up to 50 meV left. The size correction (after Kumagai and Oba) uses a static permittivity of 12.7 to 16.7 by axis.", "Only its likeliest places were calculated, so a lower one may have been missed. Only the nearest neighbours are listed, so longer bonds may be left out.", "A shallow level's depth isn't the hybrid's own, since the model takes its mass and permittivity from the study in r²SCAN.", "The remaining notes are on the crystal's structure and ground state.", "The gap in r²SCAN+rVV10 is typically 20 to 30% too narrow, by our tests."], "caution": "Some of these results are doubtful; see the notes after them.", "structure": {"cell": {"a": 8.282, "c": 21.805}, "sites": [["Sr", "3a", 0, 0, 0], ["Ca", "6c", 0, 0, 0.333], ["Ca", "18f", 0.0006, 0.335, 0.7816], ["As", "18f", 0.0008, 0.3375, 0.9224]], "relaxed_in": "r²SCAN+rVV10", "starting_structure": "a calculated one from the Alexandria database"}, "values": {"host_band_gap_eV": 2.05, "stable_charges": [2, 1, 0], "further_charges_may_be_stable": true, "transition_levels": [{"charges": "+2/+1", "above_valence_band_eV": 1.81, "below_conduction_band_eV": 0.24, "kind": "shallow donor"}, {"charges": "+1/0", "above_valence_band_eV": 1.99, "below_conduction_band_eV": 0.06, "kind": "shallow donor"}]}, "ground_state": {"method": "r²SCAN+rVV10", "program": "our DFT code", "energy_above_hull_meV_per_atom": 20, "magnetic_order": "none"}, "notes_on_the_results": {"notes": ["VASP then ran HSE06 on two of the defect's structures and on the perfect cell, with the atoms held. Those are the states that were stable in r²SCAN or might become so, and the hybrid hasn't tested any other charge. The valence-band top is the perfect cell's highest level, moved by r²SCAN's step from its k-point to the true top, and the gap of 2.0 eV is HSE06's by our DFT code.", "As the Fermi level rises through the gap, the defect's charge goes from +2 to +1, then 0. (+2/+1) is shallow: no deeper state of its electron was found, and a hydrogen-like model with a calculated band mass of 0.85 free-electron masses binds it by roughly 0.24 eV. (+1/0) is shallow: no deeper state of its electron was found, and a hydrogen-like model with a calculated band mass of 0.85 free-electron masses binds it by roughly 0.059 eV. No negative state was found to be stable in the gap.", "Counting from the valence-band top, the study from r²SCAN+rVV10's energies, in the same gap, has (+2/+1) shallow, about 0.24 eV from the conduction-band bottom by a hydrogen-like model; (+1/0) shallow, about 0.059 eV from the conduction-band bottom by a hydrogen-like model.", "At a charge of +2, it has 6 As at 3.13 to 3.24 Å, 7 Ca at 3.23 to 3.58 Å and 1 Sr at 3.70 Å.", "In HSE06 some of the charge is in a band at a charge of +1, so that state is left out.", "No run was made at a negative charge, since the search stops where PBEsol shows no level of the defect's own for more electrons, so such a state isn't ruled out.", "These further numbers aren't settled. A state at a charge of +1 isn't counted, since some of the charge is in a band. If it is counted, then by HSE06's own states, at +2 and +1, (+2/+1) lies 0.28 eV below the conduction-band bottom. The energy of so spread an electron depends on the cell. At its one k-point, the perfect crystal's lowest empty level lies 0.16 eV above the conduction-band bottom, and the electron gains up to 0.08 eV by exchange with itself."], "on_the_method": {"known_error": "This sort of defect wasn't checked systematically, but donors' levels deeper than 0.1 eV were 0.3 eV from measured ones on average, and anion vacancies' 0.5 eV."}}, "run_times": {"this_property": ["Our DFT code, r²SCAN single point, 2 runs (15 atoms): 11 s (3×3×3 k-mesh) and 18 s (98 k-points) on 4 vCPUs (AMD EPYC).", "Our DFT code, r²SCAN single point with band energies, 2 runs (15 atoms, 3×3×3 k-mesh): 10 s (bands at 31 k-points) and 11 s (bands at 44 k-points) on 16 vCPUs (AMD EPYC).", "Our DFT code, r²SCAN single point with band energies (15 atoms, 3×3×3 k-mesh, bands at 7 k-points): 15 s on 4 vCPUs (AMD EPYC).", "Our DFT code, HSE06 single point with band energies (15 atoms, 3×3×3 k-mesh, bands at 4 k-points): 1.8 min on 16 vCPUs (AMD EPYC).", "Our DFT code, r²SCAN single point with band energies (15 atoms, 4×4×4 k-mesh, bands at 4 k-points): 9 s on 4 vCPUs (AMD EPYC).", "Our DFT code, r²SCAN DFPT Γ-point phonons, permittivity and Born charges with their ground state (15 atoms, 50 k-points, further k-points of its own for the field's response): 70 s on 16 vCPUs (Intel Xeon).", "pydefect, finite-size charge corrections, 7 runs: 2 to 4 s each on 4 vCPUs, summing to 17 s.", "Its runs, timed or not, include those on the perfect crystal, and the semilocal search for the defect's structures."]}}